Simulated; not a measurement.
{"formula": "K2LiCuH4", "space_group": "Fddd", "property": "lattice thermal conductivity", "of": {"temperature_K": 300}, "method": {"name": "harmonic phonons by finite displacements in r²SCAN", "program": "Our DFT code for the forces and phonopy 4.13 for the interpolation, with our own scripts for the force constants and sums", "known_error": "In our tests of r²SCAN, 11 of 136 crystals with a measured structure had an imaginary mode, and in 7 crystals whose lowest mode was at 20i to 73i cm⁻¹, VASP's lay within 9 cm⁻¹ of it."}, "notes": ["The remaining notes are on the crystal's structure and ground state.", "The gap in r²SCAN is typically 20 to 30% too narrow, by our tests."], "structure": {"origin_choice": 2, "cell": {"a": 4.635, "b": 10.994, "c": 20.006}, "sites": [["K", "16g", 0.125, 0.125, 0.2986], ["Li", "8a", 0.125, 0.125, 0.125], ["Cu", "8b", 0.125, 0.125, 0.625], ["H", "32h", 0.0949, 0.2885, 0.8307]], "relaxed_in": "r²SCAN", "starting_structure": "a calculated one from the Alexandria database"}, "values": {"conductivity_W_per_m_K": null}, "ground_state": {"method": "r²SCAN", "program": "our DFT code", "energy_above_hull_meV_per_atom": 16, "magnetic_order": "none"}, "notes_on_the_results": {"notes": ["No conductivity was calculated, since the Boltzmann equation needs every phonon to be real.", "There are imaginary modes at 2 of the 5 wavevectors that were calculated. The lowest calculated mode is 32i cm⁻¹ at Γ. It has 50% of its kinetic energy on K and 42% on Cu, and moves the atoms mostly along a. So the crystal would distort at 0 K, unless zero-point motion prevents it. Heat can make such a structure stable, which harmonic phonons can't show."]}, "run_times": {"this_property": ["Our DFT code, r²SCAN single point (16 atoms, 96 k-points): 26 s on 4 vCPUs (Intel Xeon).", "Our DFT code, r²SCAN single point, 59 runs: from 9 s (32 atoms, 48 k-points) to 36 s (16 atoms, 96 k-points) on 16 vCPUs, summing to 18 min.", "Our DFT code, r²SCAN DFPT permittivity and Born charges with their ground state (16 atoms, 81 k-points, further k-points of its own for the field's response): 19 s on 16 vCPUs (Intel Xeon).", "phonopy, phonon spectrum and thermal properties from given force constants (16 atoms): 5 s on 4 vCPUs (AMD EPYC).", "phonopy, phonon density of states from given force constants (16 atoms): 3 s on 4 vCPUs (AMD EPYC).", "Together these used 5.1 vCPU-hours."]}}